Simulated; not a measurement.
{"formula": "Ra2AmReO6", "space_group": "Fm-3m", "property": "plasma frequency and Fermi velocity", "method": {"name": "r²SCAN", "program": "The DFT code and BoltzTraP2 26.3.1", "known_error": "In our tests on 28 metals, its plasma frequencies missed the measured ones by 13% in the median and were mostly too high, most of all in the magnets Fe and FeSn, at 1.7 and 2.6 times the measured."}, "notes": ["BoltzTraP2 interpolated the bands from 180 irreducible k-points. The sums over the Fermi surface are at 300 K, without spin–orbit coupling, averaged over magnetic domains. The plasma frequency is Drude's, unscreened. All electrons are taken to have one mean free path λ, which isn't calculated. Correlations that make electrons heavier are left out.", "In reality an actinide's 5f bands are much changed by spin–orbit coupling and by correlation, which are left out, so these figures are only a rough guide wherever those bands reach the Fermi level.", "These are the figures of the magnetic order that is given, and can change much with that order.", "The remaining notes are on the crystal's structure and ground state.", "Nearly all the compounds of Am and Ra from which the hull is built are copies of like elements' compounds, so a missing competing phase is likelier than usual.", "A partly filled 5f shell has several states in r²SCAN, and a calculation can end in one that is up to 0.1 eV per atom above the lowest, with another gap and another ranking of the magnetic orders. In our tests against measurement, r²SCAN bound trivalent americium too weakly, by about 0.8 eV for each Am atom, and tetravalent by 0.4. So it can make americium divalent where it really isn't.", "The ground state's moments on americium are the spins alone, without the orbital moments that spin–orbit coupling brings. In trivalent americium, the usual kind, the orbital moment cancels the spin, so americium may really have no moment.", "r²SCAN puts the filled 5f levels of americium too high and the empty ones too low, which can close a gap.", "Without a U, r²SCAN can turn an insulating oxide or halide with moments into a metal.", "The magnetic orders were compared without spin–orbit coupling, which is strong on Re, and can change which is lowest.", "r²SCAN can give a metal moments that are too large, or that the real one lacks, and can choose the wrong order."], "caution": "Some of these results are doubtful; see the notes after them.", "structure": {"cell": {"a": 8.573}, "sites": [["Ra", "8c", 0.25, 0.25, 0.25], ["Am", "4a", 0, 0, 0], ["Re", "4b", 0.5, 0.5, 0.5], ["O", "24e", 0.2695, 0, 0]], "relaxed_in": "r²SCAN", "starting_structure": "a guess, made by putting other elements into another crystal's structure, with its cell estimated from like compounds, by learned potentials and a fit to DFT's volumes"}, "values": {"plasma_frequency_eV": 1.36, "rms_fermi_velocity_1e5_m_per_s": 2.19, "resistivity_times_mean_free_path_1e-16_ohm_m2": 62.5}, "ground_state": {"method": "r²SCAN", "program": "dft", "energy_above_hull_meV_per_atom": 0, "magnetic_order": "antiferromagnetic"}, "notes_on_the_results": {"notes": ["On their own k-mesh, these sums have 0.23 states per eV and atom at the Fermi level.", "A plasma frequency under 0.2 eV may be mostly the k-mesh's noise.", "In this method it has few carriers, whose number rests on a slight overlap of the bands, so these figures are only rough.", "The remaining notes are on the crystal's structure and ground state.", "In its magnetic order, a distortion shifts atoms by up to 0.03 Å, which is averaged out in the structure that is given.", "Spin–orbit coupling takes the ground state's density of states at the Fermi level from 0.23 to 0.29 per eV per atom."]}, "run_times": {"this_property": ["r²SCAN single point with band energies, 5 runs (20 atoms, 256 k-points, spin-polarised): from 56 s (bands at 39 k-points) to 3.8 min (bands at 320 k-points) on 16 vCPUs (Intel Xeon), summing to 10 min.", "BoltzTraP2, band interpolation and Boltzmann transport, 3 runs (20 atoms, 12 bands): from 3 s (39 irreducible k-points) to 3 s (180 irreducible k-points) on 4 vCPUs (Intel Xeon), summing to 9 s.", "Together these used 2.7 vCPU-hours."]}}